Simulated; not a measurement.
{"formula": "Sc3Bi2Se", "space_group": "C2/m", "property": "Bader charges", "method": {"name": "r²SCAN+rVV10, with Bader's analysis of the density", "program": "our DFT code", "known_error": "In our tests on over 100 crystals, our DFT code's and VASP's mean charges of an element differed by 0.01 e in the median, and by about 0.3 e at most, in perchlorates, where our DFT code's match a calculation with all the electrons."}, "notes": ["A Bader charge is not an oxidation state: in a salt it's usually smaller, and in an alloy it also counts how the atoms share the space.", "Our own script averages the atoms' charges, and gives any maximum of the density on a bond between two like atoms of a non-metal or metalloid to those atoms.", "Electrons between the atoms, as in an electride, count as an atom's unless the density has a maximum there.", "The values leave out spin–orbit coupling."], "structure": {"cell": {"a": 7.099, "b": 12.285, "c": 7.141, "beta": 109.36}, "sites": [["Sc", "4i", 0.229, 0, 0.7301], ["Sc", "8j", 0.2472, 0.1733, 0.2599], ["Bi", "2a", 0, 0, 0], ["Bi", "2d", 0, 0.5, 0.5], ["Bi", "4g", 0, 0.3396, 0], ["Se", "4h", 0, 0.1678, 0.5]], "relaxed_in": "r²SCAN+rVV10", "starting_structure": "a calculated one from the Alexandria database"}, "values": {"mean_charges_e": {"Sc": 1.56, "Bi": -1.57, "Se": -1.54}, "mean_basin_volumes_Å3": {"Sc": 12.4, "Bi": 39.0, "Se": 31.8}}, "ground_state": {"method": "r²SCAN+rVV10", "program": "our DFT code", "energy_above_hull_meV_per_atom": 41, "magnetic_order": "none"}, "run_times": {"this_property": ["Our DFT code, r²SCAN+rVV10 single point with Bader charges (12 atoms, 288 k-points): 26 s on 16 vCPUs (AMD EPYC)."]}}